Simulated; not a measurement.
{"formula": "Ca3Ni6Pd2Pt", "space_group": "R-3m", "property": "plasma frequency and Fermi velocity", "method": {"name": "r²SCAN", "program": "The DFT code and BoltzTraP2 26.3.1", "known_error": "In our tests on 28 metals, its plasma frequencies missed the measured ones by 13% in the median and were mostly too high, most of all in the magnets Fe and FeSn, at 1.7 and 2.6 times the measured."}, "notes": ["BoltzTraP2 interpolated the bands from 290 irreducible k-points. The sums over the Fermi surface are at 300 K, without spin–orbit coupling. The plasma frequency is Drude's, unscreened. All electrons are taken to have one mean free path λ, which isn't calculated. Correlations that make electrons heavier are left out.", "These are the figures of the magnetic order that is given, and can change much with that order.", "The remaining notes are on the crystal's structure and ground state.", "r²SCAN can give a metal moments that are too large, or that the real one lacks, and can choose the wrong order."], "caution": "The crystal's structure or ground state is in some doubt; see the notes after the results.", "structure": {"cell": {"a": 5.029, "c": 25.504}, "sites": [["Ca", "3a", 0, 0, 0], ["Ca", "6c", 0, 0, 0.1395], ["Ni", "18h", 0.1656, 0.8344, 0.2504], ["Pd", "6c", 0, 0, 0.3325], ["Pt", "3b", 0, 0, 0.5]], "relaxed_in": "r²SCAN", "starting_structure": "a calculated one from the Open Quantum Materials Database"}, "values": {"plasma_frequency_eV": 3.16, "rms_fermi_velocity_1e5_m_per_s": 3.32, "resistivity_times_mean_free_path_1e-16_ohm_m2": 18.4, "lowest_plasma_frequency_eV": 2.85, "highest_plasma_frequency_eV": 3.31, "resistivity_times_mean_free_path_along_best_axis_1e-16_ohm_m2": 16.9, "resistivity_times_mean_free_path_along_worst_axis_1e-16_ohm_m2": 22.3, "spin_polarisation_of_current_percent": 17}, "ground_state": {"method": "r²SCAN", "program": "dft", "energy_above_hull_meV_per_atom": 55, "magnetic_order": "ferromagnetic", "kind_of_order_is_decided_in_this_method": false}, "notes_on_the_results": {"notes": ["The plasma frequency is 3.31 eV in the ab plane and 2.85 along c, with a root mean square of 3.16.", "The resistivity times λ is 16.9 × 10⁻¹⁶ Ω m² in the ab plane and 22.3 along c, with a harmonic mean of 18.4.", "The mean plasma frequency is 2.42 eV for the majority spin and 2.04 eV for the minority spin, which add in squares. In these sums the two spins have 0.14 and 0.40 states per eV and atom, with root-mean-square velocities of 4.96 and 2.50 × 10⁵ m/s. With one relaxation time, the current's spin polarisation is 17%, in favour of the majority spin.", "The remaining notes are on the crystal's structure and ground state.", "The magnetic order is undecided, since the lowest states are too close to rank with confidence."]}, "run_times": {"this_property": ["r²SCAN single point with band energies, 5 runs (12 atoms, 512 k-points, spin-polarised): from 21 s (bands at 132 k-points) to 2.4 min (bands at 320 k-points) on 16 vCPUs, summing to 6.7 min.", "BoltzTraP2, band interpolation and Boltzmann transport, 3 runs (12 atoms, 21 bands): from 7 s (58 irreducible k-points) to 10 s (290 irreducible k-points) on 4 vCPUs (AMD EPYC), summing to 25 s.", "Together these used 1.8 vCPU-hours."]}}